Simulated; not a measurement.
{"formula": "Nb2PdSe2S4", "space_group": "C2/m", "property": "lattice thermal conductivity", "of": {"temperature_K": 600}, "method": {"name": "the phonons' Boltzmann equation with three-phonon, four-phonon and isotope scattering but none by electrons, and wave-like tunnelling between branches, on forces from r²SCAN+rVV10", "program": "The DFT code, phono3py 4.13 and FourPhonon 1.3, with our own scripts for the force constants", "known_error": "In our test on six metals, against the lattice's part in published calculations that have the electrons' scattering, three came within 15% and three were about 2 to 4 times too high, and four carbides and nitrides that we checked for their high values were 4 to 9 times too high."}, "notes": ["Se and S are ordered here on sites with like surroundings, over which a real sample may mix them at random. The conductivity is the ordered model's. Scattering by disorder is left out, so the disordered alloy's may be several times lower, above all where it mixes unlike masses.", "The conductivity is a mean over directions, for the perfect lattice as it is at 0 K, whether or not that survives to this temperature.", "The force constants were fitted to the forces in 158 randomly displaced supercells, without the long-range forces of Born charges, which need a gap.", "Across weak bonds the value is the least sure: in three layered crystals, other random supercells moved it by 11 to 24%, and the ratio of the best direction to the worst by up to 37%.", "The strongest bonds set the cubic forces' share, which says little of a loosely held atom.", "The carriers' medians are weighted by the heat that each mode carries, and that of the free path needn't be the product of the other two. These medians follow whichever modes still carry the heat, so more scattering can raise them.", "The carriers' speed along a direction is only its part that way, and the figures that name no direction are of the mean.", "Branches are counted from the lowest at each wavevector.", "The phonons' mesh has 1,330 wavevectors, and a listed mode's share of the heat is that of all its equivalent wavevectors together. The modes nearest Γ also stand for the longer waves that the mesh misses, so their shares, and those of the lowest frequencies, depend on the mesh.", "Tunnelling between branches is in the conductivity, and is left out of the shares of the heat and of the medians.", "The grains' walls are taken to scatter every phonon. The values by axis within one grain include tunnelling.", "An element's sites are numbered in the order in which the structure lists them.", "The heat capacity and the diffusivity too are the vibrations' alone.", "The supercells' electrons are smeared by 0.2 eV, which weakens any anomaly that comes from the Fermi surface.", "Wavevectors q are in the reciprocal axes of the conventional cell."], "values": {"conductivity_W_per_m_K": 7.2, "conductivity_by_axis_W_per_m_K": {"a": 1.3, "b": 13, "c": 5.6}, "principal_conductivities_W_per_m_K": [1.1, 7.9, 13], "isotopically_pure_conductivity_W_per_m_K": 7.3, "conductivity_in_100_nm_grains_W_per_m_K": 4.9, "conductivity_by_axis_within_one_100_nm_grain_W_per_m_K": {"a": 0.73, "b": 9.2, "c": 3.3}, "frequency_below_which_heat_is_carried_in_100_nm_grains_cm-1": {"50%": 70, "90%": 169}, "percent_of_heat_by_the_lowest_three_branches_in_100_nm_grains": 50, "lattice_thermal_diffusivity_mm2_per_s": 3.7, "isochoric_heat_capacity_MJ_per_m3_K": 1.98, "heat_carriers": {"median_free_path_nm": 38, "median_speed_km_per_s": 2.7, "median_lifetime_ps": 12, "percent_of_heat_capacity_that_carries_half_the_heat": 1.9}, "heat_carriers_along_the_best_direction": {"median_speed_km_per_s": 2.6, "median_lifetime_ps": 8.6, "percent_of_heat_capacity_that_carries_half_the_heat": 1.7}, "heat_carriers_along_the_worst_direction": {"median_speed_km_per_s": 1.3, "median_lifetime_ps": 36, "percent_of_heat_capacity_that_carries_half_the_heat": 0.15}, "frequency_below_which_heat_is_carried_cm-1": {"50%": 53, "90%": 147}, "percent_of_heat_by_frequency_cm-1": {"0 to 20": 6, "20 to 40": 28, "40 to 60": 21, "60 to 80": 13, "80 to 100": 8, "100 to 120": 6, "120 to 140": 5, "140 to 160": 4, "160 to 180": 2, "180 to 200": 1, "over 200": 4}, "percent_of_heat_by_branch": {"1": 17, "2": 24, "3": 21, "4": 8, "5": 9, "6": 5, "7 to 27": 16}, "modes_that_carry_the_most_heat": [{"branch": 3, "at": "q = (1/5, 0, 0)", "equivalent_wavevectors": 2, "frequency_cm-1": 22, "speed_km_per_s": 4.9, "lifetime_ps": 78, "percent_of_heat": 1.8}, {"branch": 3, "at": "q = (1/5, 1/19, 0)", "equivalent_wavevectors": 4, "frequency_cm-1": 33, "speed_km_per_s": 5.0, "lifetime_ps": 39, "percent_of_heat": 1.6}, {"branch": 3, "at": "q = (0, 0, 1/7)", "equivalent_wavevectors": 2, "frequency_cm-1": 29, "speed_km_per_s": 5.5, "lifetime_ps": 58, "percent_of_heat": 1.5}, {"branch": 2, "at": "q = (1/5, 1/19, 0)", "equivalent_wavevectors": 4, "frequency_cm-1": 22, "speed_km_per_s": 3.9, "lifetime_ps": 52, "percent_of_heat": 1.3}, {"branch": 3, "at": "q = (1/5, 1/19, −1/7)", "equivalent_wavevectors": 4, "frequency_cm-1": 32, "speed_km_per_s": 5.0, "lifetime_ps": 28, "percent_of_heat": 1.1}, {"branch": 3, "at": "q = (0, 1/19, 0)", "equivalent_wavevectors": 2, "frequency_cm-1": 30, "speed_km_per_s": 5.5, "lifetime_ps": 37, "percent_of_heat": 1.0}, {"branch": 3, "at": "q = (0, 1/19, 1/7)", "equivalent_wavevectors": 4, "frequency_cm-1": 35, "speed_km_per_s": 4.7, "lifetime_ps": 31, "percent_of_heat": 1.0}, {"branch": 2, "at": "q = (1/5, 0, −1/7)", "equivalent_wavevectors": 2, "frequency_cm-1": 12, "speed_km_per_s": 2.9, "lifetime_ps": 110, "percent_of_heat": 0.9}], "heat_capacity_weighted_anharmonic_linewidth_percent_of_frequency": 1.8, "cubic_forces_at_classical_thermal_displacements_percent_of_harmonic": 22, "four_phonon_percent_of_heat_carrying_phonons_scattering": 10, "tunnelling_percent_of_conductivity": 2}, "structure": {"cell": {"a": 12.221, "b": 3.307, "c": 9.982, "beta": 115}, "sites": [["Pd", "2a", 0, 0, 0], ["Nb", "4i", 0.3183, 0, 0.707], ["Se", "4i", 0.0026, 0, 0.2473], ["S", "4i", 0.2097, 0, 0.1251], ["S", "4i", 0.3334, 0, 0.4544]], "relaxed_in": "r²SCAN+rVV10", "starting_structure": "a calculated one from the Open Quantum Materials Database"}, "ground_state": {"method": "r²SCAN+rVV10", "program": "dft", "energy_above_hull_meV_per_atom": 0, "magnetic_order": "none"}, "notes_on_the_results": {"notes": ["The direction of the lowest principal value lies 10° from a.", "In r²SCAN+rVV10 the crystal has no gap, or one of under 0.1 eV. Heat that electrons carry, which is most of a good metal's, is left out, and so is their scattering of phonons. In our test, InAs, InSb and black phosphorus, whose calculated gaps are under 0.1 eV, came within 13% of their measured conductivities. Cu, TiC and θ-TaN came within 15% of the lattice's part in published calculations that have that scattering, but W was 4 times as high. Al was about 2 to 3.5 times as high as published even without it. TiN, HfN, TaC and NbC, which were checked for their high values, were 4 to 9 times as high as published lattice parts.", "The conductivity would be 14% higher without four-phonon scattering, and 5% lower in the relaxation-time approximation.", "Our own correction for the longest sound waves, which phono3py's mesh samples poorly, gives 7% of the conductivity.", "By the fitted force constants, the lowest optical mode at Γ is 78 cm⁻¹, moving the atoms mostly along b, with 44% of its kinetic energy on Se, 37% on Nb and 19% on S (16% on S1); and the lowest mode of the waves that double the cell, at q = (1, 0, 1/2), is 29 cm⁻¹, moving the atoms mostly along b, with 32% of its kinetic energy on Nb, 28% on Se, 21% on S (11% on S2) and 20% on Pd. Under 40 cm⁻¹ the fit can be off by tens of cm⁻¹, and can hide a weak instability. A mode can be low because its atoms are heavy, so these shares needn't show which atom is held most loosely.", "A separate calculation of its harmonic spectrum, by frozen waves, found no imaginary mode at its own wavevectors."]}, "run_times": {"this_property": ["Drawing of randomly displaced supercells: 1 s on 4 vCPUs (AMD EPYC).", "r²SCAN+rVV10 single point, 162 runs: from 12 s (27 atoms, 36 k-points) to 1.9 min (45 atoms, 60 k-points) on 16 vCPUs, summing to 91 min.", "phono3py and FourPhonon, phonon Boltzmann transport with three-phonon scattering and randomly sampled four-phonon processes, after a fit of force constants to given forces (9 atoms, 1,330 three-phonon q-points): 6.2 min on 16 vCPUs (AMD EPYC).", "Together these used 26 vCPU-hours."]}}